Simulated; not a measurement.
{"formula": "K2AuAsS4", "space_group": "P2_1/m", "property": "large polarons", "method": {"name": "r²SCAN+rVV10, by Fröhlich's model and Feynman's solution of it, from the band masses, the Born charges and the vibrations at Γ, with the response to a field in r²SCAN", "program": "dft", "known_error": "In our tests on six simple semiconductors and halides, the electrons' coupling lay within 20% of the value that follows from measurements in five (listed by Devreese, arXiv:cond-mat/0004497) and was half of it in CuCl (whose measured phonon we took from memory), and holes, edges of d or f bands and compounds of Pb, Bi or Po weren't tested."}, "notes": ["Spin–orbit coupling is left out. Where an edge is made of the levels of Au or As, other than s levels, it can change that carrier's mass severalfold, and the other values change with the mass.", "Masses are in electron masses, at the polar phonons' energy from each band edge, and α is the Fröhlich coupling. The model leaves out short-range forces, which can trap a carrier whatever its α.", "Here k is in the reciprocal vectors of the cell that is given."], "caution": "Some of these results are doubtful; see the notes after them.", "structure": {"cell": {"a": 6.48, "b": 6.84, "c": 9.457, "beta": 91.64}, "sites": [["K", "2e", 0.1971, 0.25, 0.5352], ["K", "2e", 0.5486, 0.25, 0.1622], ["Au", "2a", 0, 0, 0], ["As", "2e", 0.7183, 0.25, 0.7195], ["S", "2e", 0.4368, 0.25, 0.8319], ["S", "2e", 0.6894, 0.25, 0.4935], ["S", "4f", 0.0985, 0.0159, 0.2349]], "relaxed_in": "r²SCAN+rVV10", "starting_structure": "a calculated one from the Materials Project"}, "values": {"electron_frohlich_coupling": null, "electron_polaron_binding_meV": null, "electron_polaron_mass_m_e": null, "hole_frohlich_coupling": null, "hole_polaron_binding_meV": null, "hole_polaron_mass_m_e": null, "mean_longitudinal_polar_phonon_meV": null}, "ground_state": {"method": "r²SCAN+rVV10", "program": "dft", "energy_above_hull_meV_per_atom": 0, "magnetic_order": "none"}, "notes_on_the_results": {"notes": ["A polar vibration is so soft that the coupling depends on small errors in the forces. The lowest polar one lies at 23 cm⁻¹, and its kinetic energy is 59% Au and 34% S. Adding (2.5 meV)² to the square of each vibration's energy changes the coupling by more than our limit of 8%.", "ε∞ is 4.65 and ε₀ is 8.58, and 1/ε∞ − 1/ε₀, as a mean over directions, is 0.0969. The longitudinal polar modes that screen most lie between 7 and 56 meV. One mean stands for them only roughly. Of all this, only ε∞ counts as a value.", "Electrons, at the zone-boundary point k = (0.5, 0, −0.5): the conductivity mass is 0.39, and α uses ⟨√m⟩² = 0.43. Summed over the polar modes, α is 1.88, and with a mean phonon of 18 meV the length √(ħ/2mω) is 22.1 Å. The polaron is bound by 34.7 meV, and its mass is 0.60. With the band's anisotropy, the coupling is taken to add to the polaron's mass as α = 2.27 would in a round band. By direction and band, the masses run from about 0.21 to 0.78 or more, so one mass stands for them only roughly. None of these numbers for the electrons counts as a value, since they rest on that soft vibration.", "Holes, at the zone-boundary point k = (0.5, 0, −0.5): the conductivity mass is 0.99, and α uses ⟨√m⟩² = 1.5. Summed over the polar modes, α is 3.38, and with a mean phonon of 19 meV the length √(ħ/2mω) is 11.6 Å. The polaron is bound by 65.5 meV, and its mass is 4.3. With the band's anisotropy, the coupling is taken to add to the polaron's mass as α = 5.20 would in a round band. By direction and band, the masses run from about 0.42 to 14 or more, so one mass stands for them only roughly. None of these numbers for the holes counts as a value, since they rest on that soft vibration.", "With so narrow a calculated gap, ε∞ and a light band's mass can be far off, and the polarons' values with them.", "The remaining notes are on the crystal's structure and ground state.", "At its size, the gap in r²SCAN+rVV10 is typically 20 to 40% too narrow, by our tests, and can be under half the real one."]}, "run_times": {"this_property": ["r²SCAN+rVV10 finite-difference Γ-point phonons with their ground state, 2 runs (16 atoms): 3.1 min (60 k-points) and 9.4 min (240 k-points) on 16 vCPUs (AMD EPYC).", "r²SCAN DFPT permittivity and Born charges with their ground state (16 atoms, 60 k-points, further k-points of its own for the field's response): 99 s on 16 vCPUs (AMD EPYC).", "r²SCAN+rVV10 single point with band energies (16 atoms, 24 k-points, bands at 105 k-points): 19 s on 16 vCPUs (AMD EPYC).", "Together these used 3.9 vCPU-hours."]}}